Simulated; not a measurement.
{"formula": "Mg14AlSb", "space_group": "P-6m2", "property": "plasma frequency and Fermi velocity", "method": {"name": "r²SCAN", "program": "The DFT code and BoltzTraP2 26.3.1", "known_error": "In our tests on 28 metals, its plasma frequencies missed the measured ones by 13% in the median and were mostly too high, most of all in the magnets Fe and FeSn, at 1.7 and 2.6 times the measured."}, "notes": ["BoltzTraP2 interpolated the bands from 850 irreducible k-points. The sums over the Fermi surface are at 300 K, without spin–orbit coupling. The plasma frequency is Drude's, unscreened. All electrons are taken to have one mean free path λ, which isn't calculated. Correlations that make electrons heavier are left out."], "caution": "The crystal's structure or ground state is in some doubt; see the notes after the results.", "values": {"plasma_frequency_eV": 4.61, "rms_fermi_velocity_1e5_m_per_s": 7.44, "resistivity_times_mean_free_path_1e-16_ohm_m2": 18.2, "lowest_plasma_frequency_eV": 4.42, "highest_plasma_frequency_eV": 4.98, "resistivity_times_mean_free_path_along_best_axis_1e-16_ohm_m2": 16.4, "resistivity_times_mean_free_path_along_worst_axis_1e-16_ohm_m2": 19.2}, "structure": {"cell": {"a": 6.299, "c": 10.293}, "sites": [["Mg", "2g", 0, 0, 0.2499], ["Mg", "3j", 0.8339, 0.1661, 0], ["Mg", "3k", 0.8337, 0.1663, 0.5], ["Mg", "6n", 0.4999, 0.5001, 0.2451], ["Al", "1c", "1/3", "2/3", 0], ["Sb", "1d", "1/3", "2/3", 0.5]], "relaxed_in": "r²SCAN", "starting_structure": "a calculated one from the Materials Project"}, "ground_state": {"method": "r²SCAN", "program": "dft", "energy_above_hull_meV_per_atom": 59, "magnetic_order": "none"}, "notes_on_the_results": {"notes": ["The plasma frequency is 4.42 eV in the ab plane and 4.98 along c, with a root mean square of 4.61. On their own k-mesh, these sums have 0.33 states per eV and atom at the Fermi level.", "The resistivity times λ is 19.2 × 10⁻¹⁶ Ω m² in the ab plane and 16.4 along c, with a harmonic mean of 18.2.", "The remaining notes are on the crystal's structure and ground state.", "Learned potentials relaxed some other structures of this formula and put them higher, and DFT didn't calculate them, so one may still be lower."]}, "run_times": {"this_property": ["r²SCAN single point with band energies, 9 runs (16 atoms, 196 k-points): from 18 s (bands at 30 k-points) to 96 s (bands at 850 k-points) on 16 vCPUs (Intel Xeon), summing to 8.0 min.", "BoltzTraP2, band interpolation and Boltzmann transport, 5 runs (16 atoms): from 6 s (9 bands, 30 irreducible k-points) to 12 s (10 bands, 850 irreducible k-points) on 4 vCPUs (AMD EPYC), summing to 39 s.", "Together these used 2.2 vCPU-hours."]}}